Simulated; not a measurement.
{"formula": "Ce2InGe2", "space_group": "P4/mbm", "property": "a calculation that gave no result", "of": {"calculation": "magnetocrystalline anisotropy", "settings": {"functional": "r2SCAN", "self-consistent": false}}, "method": {"name": "magnetocrystalline anisotropy, for the crystal as relaxed in r²SCAN", "program": "dft"}, "notes": ["The remaining notes are on the crystal's structure and ground state.", "r²SCAN leaves the 4f electron of trivalent Ce at the Fermi level, which can make an insulator a metal. A partly filled 4f shell has several states in r²SCAN, and a calculation can end in one that is up to 0.1 eV per atom above the lowest.", "r²SCAN can give a metal moments that are too large, or that the real one lacks, and can choose the wrong order."], "caution": "The crystal's structure or ground state is in some doubt; see the notes after the results.", "structure": {"cell": {"a": 7.578, "c": 4.37}, "sites": [["Ce", "4g", 0.1814, 0.6814, 0], ["In", "2b", 0, 0, 0.5], ["Ge", "4h", 0.3832, 0.8832, 0.5]], "relaxed_in": "r²SCAN", "starting_structure": "a measured one from the Crystallography Open Database"}, "ground_state": {"method": "r²SCAN", "program": "dft", "energy_above_hull_meV_per_atom": 0, "magnetic_order": "antiferromagnetic", "kind_of_order_is_decided_in_this_method": false}, "notes_on_the_results": {"notes": ["The anisotropy is not settled, since the spins' response to spin–orbit coupling could not be solved.", "The remaining notes are on the crystal's structure and ground state.", "The magnetic order is undecided, since the lowest states are too close to rank with confidence."]}, "run_times": {"this_calculation": ["r²SCAN single point with force-theorem magnetic anisotropy, stopped by an error (20 atoms, 108 k-points, spin-polarised): 2.3 min on 16 vCPUs (AMD EPYC)."]}}